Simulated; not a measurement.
{"formula": "La2Ni4Ge3Si", "space_group": "P-4m2", "property": "Bader charges", "method": {"name": "r²SCAN, with Bader's analysis of the density", "program": "our DFT code", "known_error": "In our tests on over 100 crystals, our DFT code's and VASP's mean charges of an element differed by 0.01 e in the median, and by about 0.3 e at most, in perchlorates, where our DFT code's match a calculation with all the electrons."}, "notes": ["Sites are numbered by element in the order of the structure's list, and are given only where an element's atoms differ by 0.05 e or more.", "A Bader charge is not an oxidation state: in a salt it's usually smaller, and in an alloy it also counts how the atoms share the space.", "Our own script averages the atoms' charges, and gives any maximum of the density on a bond between two like atoms of a non-metal or metalloid to those atoms.", "Electrons between the atoms, as in an electride, count as an atom's unless the density has a maximum there."], "values": {"mean_charges_e": {"La": 1.54, "Ni": -0.46, "Ge": -0.39, "Si": -0.08}, "charges_of_unlike_sites_e": {"Ni1": -0.31, "Ni2": -0.31, "Ni3": -0.61, "Ge1": -0.21, "Ge2": -0.48}, "mean_basin_volumes_Å3": {"La": 20.2, "Ni": 14.6, "Ge": 17.9, "Si": 15.9}}, "structure": {"cell": {"a": 4.151, "c": 9.759}, "sites": [["La", "2g", 0, 0.5, 0.2519], ["Ni", "1a", 0, 0, 0], ["Ni", "1b", 0.5, 0.5, 0], ["Ni", "2g", 0, 0.5, 0.6186], ["Ge", "1c", 0.5, 0.5, 0.5], ["Ge", "2g", 0, 0.5, 0.874], ["Si", "1d", 0, 0, 0.5]], "relaxed_in": "r²SCAN", "starting_structure": "a calculated one from the Alexandria database"}, "ground_state": {"method": "r²SCAN", "program": "our DFT code", "energy_above_hull_meV_per_atom": 18, "magnetic_order": "none"}, "run_times": {"this_property": ["Our DFT code, r²SCAN single point with Bader charges (10 atoms, 576 k-points): 63 s on 4 vCPUs (AMD EPYC)."]}}